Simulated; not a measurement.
{"formula": "NaMnBr4", "space_group": "C2/c", "property": "magnetic ground state among collinear orders", "method": {"name": "r²SCAN+U+rVV10 (U = 1.7 eV on Mn)", "program": "dft", "known_error": "On oxides and halides with a U in our tests, it told rightly whether a magnet has a net moment or is an antiferromagnet in 158 of 184, missed measured ordered moments by 0.3 μB on average, and gave an order to 10 of 11 that really have none. Its competing phases and elements may have used any of our builds. Put on one zero, their energies agreed within 0.13 meV per atom in nine of ten, but about one magnetic run in fifty ended in another state."}, "notes": ["The moments are spins alone, and a site's is that within a sphere whose radius is about 0.4 of its atom's shortest bond.", "A label such as Br1 counts that element's sites, in the structure's order.", "In our tests on five chlorides and bromides, the gap in r²SCAN with a U was up to 1.5 eV too narrow."], "caution": "Some of these results are doubtful; see the notes after them.", "values": {"magnetic_order": "antiferromagnetic", "kind_of_order_is_decided_in_this_method": true, "net_moment_μB_per_formula_unit": 0.0, "site_moments_μB": {"Mn": [4.0, -4.0], "Br1": [0.07, -0.07], "Br2": [0.09, -0.09]}, "list_of_orders": [{"order": "the ground state's order (spins opposed in all of the Mn–Mn pairs at 3.94 Å, half at 6.54 Å and all at 7.02 Å)", "energy_meV_per_magnetic_atom": -1.6}, {"order": "spins opposed in all of the Mn–Mn pairs at 3.94 Å, half at 6.54 Å and half at 7.02 Å", "energy_meV_per_magnetic_atom": -1.3}, {"order": "spins opposed in all of the Mn–Mn pairs at 3.94 Å, half at 6.54 Å and none at 7.02 Å", "energy_meV_per_magnetic_atom": -1.1}, {"order": "parallel spins", "energy_meV_per_magnetic_atom": 0}]}, "structure": {"cell": {"a": 16.243, "b": 3.942, "c": 12.462, "beta": 123.3}, "sites": [["Na", "4e", 0, 0.2481, 0.25], ["Mn", "4c", 0.25, 0.25, 0], ["Br", "8f", 0.0817, 0.2507, 0.9556], ["Br", "8f", 0.202, 0.1775, 0.3291]], "relaxed_in": "r²SCAN+U+rVV10 (U = 1.7 eV on Mn)", "starting_structure": "a calculated one from the Alexandria database"}, "ground_state": {"method": "r²SCAN+U+rVV10", "program": "dft", "energy_above_hull_meV_per_atom": 60}, "notes_on_the_results": {"notes": ["By their coarse meshes of k-points, the list's energies can be several meV off.", "Spins are opposed in all of the Mn–Mn pairs at 3.94 Å. The spins form alternating (111) layers, 3.4 Å apart.", "This is the lowest state found from 14 collinear starts. The list's distances and energies, per Mn, are from rougher runs with fewer k-points, on the structure relaxed from parallel spins. With the two compared states relaxed and with the full k-points, this state lies 2.6 meV per Mn below parallel spins. The list leaves out further states, from +1.6 up.", "The electrons with a U may settle in several states, and this is the lowest that a search found in this cell."]}}